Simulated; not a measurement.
{"formula": "Cu2GaF6", "space_group": "Pnnm", "property": "magnetic ground state among collinear orders", "method": {"name": "r²SCAN", "program": "dft", "known_error": "On insulators without a U in our tests, it told rightly whether a magnet has a net moment or is an antiferromagnet in 124 of 135, missed measured ordered moments by 0.4 μB on average, and gave an order to 9 of 22 that really have none. Its competing phases and elements may have used one too. Put on one zero, their energies agreed within 0.13 meV per atom in nine of ten, but about one magnetic run in fifty ended in another state."}, "notes": ["The moments are spins alone, and a site's is that within a sphere whose radius is about 0.4 of its atom's shortest bond.", "A label such as F1 counts that element's sites, in the structure's order."], "caution": "Some of these results are doubtful; see the notes after them.", "structure": {"cell": {"a": 4.852, "b": 5.465, "c": 8.558}, "sites": [["Cu", "4e", 0, 0, 0.1898], ["Ga", "2c", 0, 0.5, 0], ["F", "4g", 0.1745, 0.1847, 0], ["F", "8h", 0.2326, 0.6299, 0.1565]], "relaxed_in": "r²SCAN", "starting_structure": "a calculated one from the Alexandria database"}, "values": {"magnetic_order": "ferromagnetic", "kind_of_order_is_decided_in_this_method": false, "net_moment_μB_per_formula_unit": 1.0, "magnetisation_T": 0.1, "site_moments_μB": {"Cu": 0.43, "F1": 0.03}, "list_of_orders": [{"order": "parallel spins", "energy_meV_per_magnetic_atom": 0}, {"order": "spins opposed in none of the Cu–Cu pairs at 3.25 Å, half at 3.80 Å and none at 5.46 Å", "energy_meV_per_magnetic_atom": 2.0}, {"order": "spins opposed in none of the Cu–Cu pairs at 3.25 Å, half at 3.80 Å and all at 5.46 Å", "energy_meV_per_magnetic_atom": 2.1}, {"order": "spins opposed in none of the Cu–Cu pairs at 3.25 Å and all at 3.80 Å", "energy_meV_per_magnetic_atom": 4.1}, {"order": "spins opposed in all of the Cu–Cu pairs at 3.25 Å", "energy_meV_per_magnetic_atom": 29}]}, "ground_state": {"method": "r²SCAN", "program": "dft", "energy_above_hull_meV_per_atom": 73}, "notes_on_the_results": {"notes": ["By their coarse meshes of k-points, the list's energies can be several meV off.", "The magnetic order is undecided, since the lowest states are too close to rank with confidence. One of them has opposed spins and no net moment, and the values are for another.", "This is the lowest state found from 16 collinear starts. The list's distances and energies, per Cu, are from rougher runs with fewer k-points, on the structure relaxed from parallel spins. With the full k-points, and relaxed only where that promised a gain, the best other state lies 2.0 meV per Cu higher. The list leaves out further states, from +21 up.", "Without a U, the gap in r²SCAN of a compound with moments on an open d shell can be several times too narrow."]}}